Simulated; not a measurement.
{"formula": "Cs2TeBr6", "space_group": "Fm-3m", "property": "relaxed structure and ground state", "method": {"name": "vdW-DF3-opt2", "program": "VASP 6.6.1", "in_general": "The crystal is relaxed with density functional theory in VASP, a plane-wave PAW code, using vdW-DF3-opt2, a nonlocal van der Waals functional, with spin. DFT starts from a learned potential's guess (PET-MAD or PET-OMat) where that lies near the starting structure, and from the starting structure too where the guess goes far. A few collinear magnetic orders are tried wherever a moment survives, and the relaxation keeps the starting symmetry unless such an order lowers it. All this is at 0 K, for perfectly ordered crystals, without zero-point energy, spin–orbit coupling or a Hubbard U. VASP gives the energies, forces and stresses, and our own optimiser moves the atoms and the cell, with the stress corrected for the finite cutoff."}, "structure": {"cell": {"a": 10.833}, "sites": [["Cs", "8c", 0.25, 0.25, 0.25], ["Te", "4a", 0, 0, 0], ["Br", "24e", 0.252, 0, 0]], "relaxed_in": "vdW-DF3-opt2", "starting_structure": "a measured one from the Crystallography Open Database", "before_relaxation": {"space_group": "Fm-3m", "cell": {"a": 10.873}, "sites": [["Cs", "8c", 0.25, 0.25, 0.25], ["Te", "4a", 0, 0, 0], ["Br", "24e", 0.2486, 0, 0]]}}, "values": {"volume_Å3_per_atom": 35.32, "density_g_per_cm3": 4.56, "formation_energy_eV_per_atom": -1.137, "band_gap_eV": 1.8, "least_direct_gap_eV": 2.1, "magnetic_order": "none"}, "measured": ["Measured at an unlisted temperature: a = 10.873 Å (Zeitschrift für Naturforschung B 42, 1273, 1987; COD 7222860). The relaxed volume is 1.1% smaller. In the measured cell, the relaxed fractional coordinates put every atom within 0.04 Å of its measured place."], "notes_on_the_results": {"notes": ["Relaxed Cs₂TeBr₆: space group Fm-3m, 9 atoms in the primitive cell, 35.32 Å³ per atom, 4.56 g/cm³", "Neighbours: Cs has 12 Br at 3.83 Å [CsBr₁₂ cuboctahedron]. Te has 6 Br at 2.73 Å [TeBr₆ octahedron]. Br has 1 Te at 2.73 Å and 4 Cs at 3.83 Å.", "Formation energy: −1.137 eV per atom, from bcc Cs (space group Im-3m), trigonal Te (space group P3_121) and solid Br₂ (space group Cmce).", "Magnetism: no moments survive from a start with parallel spins.", "Band gap (vdW-DF3-opt2): 1.80 eV, indirect, from W to L. The least direct gap is 2.10 eV, at L."]}, "run_times": {"this_calculation": ["VASP, vdW-DF3-opt2 single point (9 atoms, 16 k-points, spin-polarised, light settings): 37 s on 16 vCPUs (Intel Xeon).", "The learned potential PET-OMat, finite-difference Hessian to precondition DFT's relaxation, 2 runs (9 atoms): 12 to 13 s each on 4 vCPUs (AMD EPYC).", "VASP, vdW-DF3-opt2 relaxation, 2 runs (9 atoms): 2.1 min (4×4×4 k-mesh, 3 steps) and 3.2 min (16 k-points, 5 steps) on 16 vCPUs (AMD EPYC).", "VASP, vdW-DF3-opt2 single point with band energies (9 atoms, 3×3×3 k-mesh, bands at 33 k-points): 71 s on 16 vCPUs (Intel Xeon).", "Together these used 1.9 vCPU-hours."]}}